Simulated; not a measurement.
{"formula": "BaGeSi3O9", "space_group": "P-6c2", "property": "refractive index and optical absorption", "method": {"name": "r²SCAN by independent particles, moved to HSE06's gap, without excitons, local fields, phonons or spin–orbit coupling", "program": "dft", "known_error": "In our tests on 54 crystals with direct gaps over 1.2 eV, it missed the refractive index measured below the gap by 3% on average, while Abbe numbers were about a quarter too high, and absorption near the edge was often only half the measured."}, "notes": ["The remaining notes are on the crystal's structure and ground state.", "The gap in r²SCAN is typically 20 to 30% too narrow, by our tests."], "values": {"refractive_index_at_long_wavelengths": 1.64, "electronic_permittivity": 2.7, "refractive_index_at_589_nm": 1.66, "refractive_index_at_589_nm_by_polarisation": {"across c": 1.66, "along c": 1.65}, "birefringence_at_long_wavelengths": 0.014, "birefringence_at_589_nm": 0.015, "abbe_number": 76, "onset_of_direct_absorption_at_1_per_μm_eV": 7.36, "onset_above_band_gap_eV": 1.36, "onset_of_direct_absorption_at_10_per_μm_eV": 7.9, "direct_absorption_at_589_nm_per_μm": 0, "efficiency_of_an_ideal_solar_cell_0.5_μm_thick_by_direct_absorption_percent": 0.0}, "structure": {"cell": {"a": 6.599, "c": 9.572}, "sites": [["Ba", "2a", 0, 0, 0], ["Ge", "2c", "1/3", "2/3", 0], ["Si", "6k", 0.4529, 0.039, 0.25], ["O", "6k", 0.4075, 0.2635, 0.25], ["O", "12l", 0.1013, 0.4281, 0.1097]], "relaxed_in": "r²SCAN", "starting_structure": "a calculated one from the Materials Cloud three-dimensional crystals database, as copied in the data set Massive Atomic Diversity"}, "ground_state": {"method": "r²SCAN", "program": "dft", "energy_above_hull_meV_per_atom": 0, "magnetic_order": "none"}, "notes_on_the_results": {"notes": ["Every transition is moved up by 1.17 eV, which makes the least direct gap 6.22 eV, as in HSE06. The band gap in HSE06 is 6.00 eV, and without phonons nothing is absorbed between the two.", "The transition across r²SCAN's least direct gap, at Γ, is weak: its Kane energy 2|p|²/m is 0.15 eV, as a mean over polarisations (0.00 across c and 0.45 along c). That is summed over the 3 transitions within about 0.03 eV of the lowest. The first transition at that point whose mean Kane energy is 1 eV or more lies 1.15 eV higher.", "Direct absorption that is under 1 per μm, but can still matter in a thick piece, begins at the least direct gap of 6.22 eV.", "Some polarisation reaches 1 per μm at 6.70 eV, and at 7.37 eV all of them do, a spread of 0.66 eV. By axis, it is first reached at 7.37 eV across c and 6.70 eV along c.", "Up to 13 eV, the mean ε₂, smoothed, has a peak of 2.9 at 10.5 eV.", "The onsets share the error of HSE06's gap. In our tests on crystals other than halides to which it gave 4 to 6 eV, HSE06 missed 14 measured band gaps by 0.4 eV on average, nearly always too narrow, and 28 edges of absorption by as much, either way."]}, "run_times": {"this_property": ["HSE06 single point with band energies (28 atoms, 18 k-points, bands at 1 k-point): 33 s on 16 vCPUs (AMD EPYC).", "r²SCAN single point with independent-particle optics, 2 runs (28 atoms, 75 k-points): 21 s (1 k-point for the optics, 61 empty bands) and 6.6 min (90 empty bands) on 4 vCPUs (AMD EPYC).", "Together these used 37 vCPU-minutes."]}}